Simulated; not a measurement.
{"material": "amorphous Sb₃₄Ge₂₈Te₃₈", "family": "selector and phase-change alloys", "design": {"base": "Sb", "second": "Te", "second_percent": 38, "third": "Ge", "third_percent": 28, "fourth": null, "fourth_percent": 0}, "nominal_atomic_percent": {"Ge": 28.0, "Sb": 34.0, "Te": 38.0}, "method": "One cell of this glass, which learned potentials quenched from the melt and DFT then relaxed. One cell's values scatter about the glass's. The melts were cooled under a load, which was chosen to bring six trial glasses near their measured densities. So fast a quench leaves more disorder than a real glass has, and the composition may really crystallise or unmix. VASP then calculated the cells in r²SCAN+rVV10 at one k-point, without spin. A cell counts as relaxed if no force is over 0.15 eV/Å. A learned potential proposes how the ions follow a strain or a field, and directions in which it slides are pinned. That can leave one cell's modulus a fifth too high. The moduli are Voigt's averages, an upper bound. Neighbours are counted within 0.4 Å of the sum of their covalent radii but not across four-membered rings, and their means are over the atoms. The mean bond length averages each kind of bond's median. The formation energy is from the elements' crystals and molecules, whose runs had their own cutoff and k-meshes, with no correction. The electrons' responses are plain r²SCAN's. The spectrum is of independent electrons on a finer mesh, with the empty bands raised by HSE06's shift. Tauc's line is fitted where α is 100,000 to 400,000 per cm. The index is at 1550 nm, from that spectrum alone. The index leaves out the defects' absorption, below the Tauc gap or under 0.25 eV in r²SCAN. A nearly gapless cell's index can be a fifth from the others'.", "check_against_measurements": {"summary": "Against measurements on chalcogenide films and glasses, this method's mean error, and its root-mean-square error in a change, were: density 3% low and 4% (32 cases, and 1 with no value); Young's modulus 14% low and 20% (32 cases); index 7% high and 11% (18 cases); dielectric constant κ 4% high and 24% (8 cases, and 2 with no value); Tauc gap 22% low and 29% (27 cases). Over amorphous materials of all sorts, they were 1% high and 2% for 50 bond lengths, and 1% high and 13% for 53 coordination numbers. Between like materials the Tauc gap did no better than predicting no change. There were too few cases to judge dielectric constant κ. No formation energy or thermal conductivity was compared.", "properties": {"density": {"bar": "met", "least_change_taken_as_resolved": "10%"}, "Young's modulus": {"bar": "missed, with an error in a change of 20%, against a bar of 13% and 44% for predicting no change", "least_change_taken_as_resolved": "22%"}, "refractive index": {"bar": "missed, with an error in a change of 11%, against a bar of 3.5% and 22% for predicting no change", "least_change_taken_as_resolved": "13%"}, "mean bond length": {"bar": "missed, with an error in a change of 2.7% among films, against a bar of 2% and 22% for predicting no change", "least_change_taken_as_resolved": "4%"}, "mean coordination number": {"bar": "missed, with an error in a change of 13% (15% among films), against a bar of 10% and 69% for predicting no change", "least_change_taken_as_resolved": "17%"}}, "failed": {"Tauc gap, between like materials": "an error in a change of 29%, against a bar of 9% and 24% for predicting no change"}}, "atoms_in_the_cell": {"Ge": 28, "Sb": 34, "Te": 38}, "density_g_per_cm3": 5.769, "youngs_modulus_gpa": 28.895, "mean_coordination": 3.0, "mean_bond_length_angstrom": 2.755, "formation_energy_ev_per_atom": 0.068, "bulk_modulus_gpa": 23.224, "shear_modulus_gpa": 11.177, "failures": [], "structure_from_the_learned_potential": {"cubic_cell_side_angstrom": 14.586, "positions_angstrom": {"Ge": [[1.304, 13.365, 11.635], [7.555, 3.205, 7.734], [3.752, 14.05, 5.216], [12.367, 9.409, 13.277], [11.769, 3.821, 4.14], [1.73, 10.93, 10.627], [11.789, 14.129, 2.664], [0.67, 1.149, 12.535], [3.719, 8.645, 8.77], [4.995, 13.186, 14.046], [1.466, 9.009, 12.254], [9.416, 6.647, 2.276], [13.195, 10.785, 7.655], [14.292, 14.405, 5.063], [0.056, 1.359, 0.339], [3.156, 6.523, 9.94], [9.424, 9.999, 8.45], [4.175, 4.847, 8.4], [4.192, 6.128, 12.092], [8.471, 14.145, 6.502], [7.312, 0.706, 4.65], [13.408, 12.967, 11.699], [0.251, 12.671, 6.82], [10.239, 12.483, 5.64], [5.998, 2.383, 5.916], [1.388, 14.312, 1.612], [2.805, 4.37, 13.093], [8.083, 14.064, 11.037]], "Sb": [[11.874, 0.265, 10.449], [5.783, 0.459, 1.142], [5.818, 6.477, 0.882], [12.585, 4.876, 9.874], [13.574, 1.173, 8.197], [2.965, 1.134, 3.302], [4.247, 0.986, 7.429], [5.895, 13.139, 3.881], [9.795, 7.709, 11.201], [6.754, 5.628, 11.756], [6.182, 2.501, 13.729], [0.576, 6.994, 10.665], [9.206, 5.39, 7.825], [2.489, 3.302, 6.992], [0.982, 9.065, 4.119], [8.99, 1.694, 2.762], [6.078, 11.146, 6.06], [9.478, 5.086, 0.101], [14.206, 7.219, 2.255], [11.256, 7.937, 5.36], [10.003, 10.3, 14.312], [4.368, 8.348, 6.202], [0.39, 3.675, 1.552], [8.562, 14.32, 0.672], [11.978, 0.996, 0.313], [2.668, 5.049, 4.142], [1.835, 7.012, 6.05], [6.536, 9.863, 12.35], [5.499, 4.573, 4.435], [0.57, 2.337, 4.301], [7.261, 3.835, 1.465], [8.264, 7.823, 13.639], [5.971, 6.089, 6.828], [3.046, 6.747, 1.825]], "Te": [[2.959, 2.129, 11.812], [6.724, 12.977, 8.05], [1.232, 14.102, 8.822], [9.381, 5.107, 4.443], [11.707, 0.391, 5.2], [12.945, 10.482, 10.933], [9.747, 4.856, 10.661], [12.602, 10.414, 5.051], [7.204, 8.021, 2.75], [12.338, 12.804, 14.074], [2.394, 12.599, 14.426], [9.772, 12.42, 2.698], [12.068, 6.878, 12.818], [13.389, 5.986, 4.802], [3.41, 9.408, 2.716], [6.284, 11.101, 0.352], [8.713, 1.632, 12.674], [3.428, 3.563, 0.892], [11.976, 4.021, 1.426], [4.359, 10.852, 9.985], [5.398, 13.84, 11.544], [6.931, 7.667, 9.809], [0.431, 5.33, 13.156], [5.874, 3.343, 9.817], [11.387, 8.406, 2.188], [1.129, 9.284, 8.508], [10.998, 12.306, 8.305], [2.506, 11.809, 5.759], [11.541, 8.146, 8.248], [11.645, 3.881, 7.427], [3.805, 8.339, 13.384], [12.944, 2.527, 11.936], [9.085, 1.22, 8.475], [14.233, 12.755, 2.896], [9.075, 11.218, 11.751], [8.661, 9.987, 5.751], [0.112, 9.524, 14.499], [0.612, 3.337, 9.143]]}}, "structure_relaxed_by_dft": {"cubic_cell_side_angstrom": 14.694, "positions_angstrom": {"Ge": [[1.222, 13.38, 11.682], [7.617, 3.304, 7.79], [3.567, 14.19, 5.311], [12.606, 9.443, 13.277], [11.684, 3.811, 4.206], [1.792, 11.021, 10.486], [11.977, 14.104, 2.77], [0.669, 1.011, 12.714], [3.651, 8.624, 8.633], [4.997, 13.293, 14.347], [1.545, 9.086, 12.144], [9.508, 6.773, 2.298], [13.229, 10.824, 7.685], [14.572, 0.027, 5.35], [0.03, 1.317, 0.409], [3.047, 6.529, 9.836], [9.463, 10.162, 8.465], [4.111, 4.789, 8.422], [4.121, 6.13, 11.971], [8.517, 14.253, 6.633], [7.25, 0.621, 4.833], [13.461, 12.995, 11.784], [0.101, 12.695, 6.879], [10.323, 12.716, 5.699], [5.941, 2.265, 6.132], [1.458, 14.491, 1.73], [2.748, 4.356, 12.991], [8.025, 14.313, 11.213]], "Sb": [[11.916, 0.248, 10.557], [5.88, 0.442, 1.311], [6.043, 6.581, 0.705], [12.838, 4.868, 10.055], [13.685, 1.105, 8.36], [3.066, 1.279, 3.319], [4.166, 0.862, 7.603], [5.778, 13.183, 4.098], [9.875, 7.858, 11.227], [6.678, 5.56, 11.715], [6.256, 2.481, 14.005], [0.493, 7.134, 10.555], [9.369, 5.586, 7.953], [2.405, 3.155, 7.133], [0.944, 9.041, 3.925], [9.005, 1.685, 3.065], [6.065, 11.232, 6.296], [9.536, 5.141, 0.171], [14.281, 7.075, 2.139], [11.351, 8.111, 5.319], [10.41, 10.516, 14.467], [4.336, 8.258, 6.056], [0.468, 3.803, 1.284], [8.712, 14.485, 0.877], [12.063, 0.798, 0.372], [2.659, 5.182, 4.037], [1.715, 7.05, 5.988], [6.912, 10.384, 12.486], [5.362, 4.319, 4.487], [0.749, 2.842, 4.073], [7.376, 3.844, 1.642], [8.529, 8.272, 13.713], [5.886, 5.981, 6.753], [3.203, 6.82, 1.6]], "Te": [[3.035, 1.952, 12.014], [6.825, 13.049, 8.259], [1.175, 14.053, 8.978], [9.377, 5.24, 4.447], [11.903, 0.46, 5.209], [13.023, 10.512, 10.92], [9.864, 4.997, 10.731], [12.761, 10.534, 5.067], [7.285, 8.141, 2.689], [12.826, 12.774, 14.319], [2.507, 12.644, 0.178], [9.728, 12.495, 2.775], [12.137, 6.94, 12.899], [13.387, 6.003, 4.751], [3.424, 9.456, 2.65], [6.321, 11.174, 0.438], [8.752, 1.684, 12.831], [3.357, 3.698, 0.784], [11.798, 3.831, 1.428], [4.395, 10.76, 9.895], [5.399, 13.727, 11.797], [7.058, 7.608, 9.85], [0.364, 5.357, 13.021], [5.877, 3.349, 9.931], [11.525, 8.492, 2.121], [1.082, 9.312, 8.382], [11.098, 12.413, 8.36], [2.387, 11.864, 5.847], [11.506, 8.218, 8.183], [11.826, 4.044, 7.543], [3.862, 8.342, 13.298], [13.024, 2.421, 12.057], [9.209, 1.325, 8.456], [14.504, 12.977, 3.178], [9.354, 11.897, 12.07], [8.691, 10.227, 5.767], [0.251, 9.456, 14.49], [0.605, 3.175, 9.428]]}}, "run_times": ["melt and quench on a learned NEP in LAMMPS, and an anneal on PET-MAD-S 1.6, 6 runs (100 atoms): 755 to 1,172 s each on 4 vCPUs (AMD EPYC, Intel Xeon).", "r²SCAN+rVV10 relaxation in VASP, 6 runs (100 atoms): 579 to 1,487 s each on 16 vCPUs (AMD EPYC, Intel Xeon).", "r²SCAN response to a field in VASP, 2 runs (100 atoms): 2,392 to 7,117 s each on 16 vCPUs (AMD EPYC).", "r²SCAN+rVV10 force constants in VASP, 2 runs (100 atoms): 467 to 962 s each on 16 vCPUs (AMD EPYC).", "r²SCAN+rVV10 elastic constants in VASP, 6 runs (100 atoms): 964 to 1,705 s each on 16 vCPUs (AMD EPYC, Intel Xeon).", "HSE06 levels in VASP, 4 runs (100 atoms): 145 to 224 s each on 16 vCPUs (AMD EPYC).", "r²SCAN optical spectrum in VASP, 4 runs (100 atoms): 332 to 725 s each on 16 vCPUs (AMD EPYC, Intel Xeon).", "r²SCAN response to a field in VASP, with no result, 2 runs: 81 to 88 s each on 16 vCPUs (AMD EPYC)."]}